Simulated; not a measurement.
{"film": "amorphous In–Sn–Zn oxide (In:Sn:Zn = 4:1:1)", "defect": "one added H", "series": "Added H atoms in amorphous In–Sn–Zn oxide (In:Sn:Zn = 4:1:1), from site to site", "method": "Plane-wave PAW DFT in our DFT code, at the one k-point (¼, ¼, ¼) and at the film's own fixed lattice. r²SCAN found the structures, with the middle of a smooth cutoff at 330 eV in the searches and then at 540 eV. HSE06, DD-PBE0 and HISS are single points at those structures, at 510 eV. DD-PBE0 has 1/ε∞ = 0.248 of exact exchange, by the film's calculated ε∞, and HISS is a double range-separated hybrid. An even number of electrons was relaxed without spin, and then tested for a lower magnetic state in r²SCAN, but in the hybrids only at saddles with a narrow gap. \"HSE06, relaxed\" is no single point, but has each structure converged again in HSE06. At each charge DFT relaxed starting structures about the site, and for a full shell that stayed there a learned potential proposed more. The lowest form at the site was taken, which needn't be the lowest in the cell. Where hops were searched, it then settled, step by step, into any lower minimum that it reaches with its electrons kept, either over less than 0.2 eV or, if that minimum is no hop away, by a way no higher than its lowest hop. Values are for the settled form unless they say otherwise. H was searched throughout one sphere, of radius 3.5 Å about an O, so its forms lie at different places. At +1 it's a hydroxyl. At −1 it was searched as H⁻ on metal, and separately as a hydroxyl beside two electrons that metals trap within 4.2 Å of the H, and a level takes the lower of those in each method unless it says otherwise. That second search mostly began by drawing two metals together as the O between them made way, or by making room for a lone pair on any Sn, Sb or Ge. It had no learned potential, hops or settling, so how fast its form arises is unknown, and charge 0 wasn't started from it. A hop moves an O or H by over 1.5 Å to another site, or changes what an H is bonded to. It keeps any trapped electrons at every minimum and saddle on its way, and in r²SCAN has a barrier back of at least 0.15 eV. Its barrier is r²SCAN's highest saddle over the start, with no zero-point energy or correction for images. Where it has several, those within 0.1 eV of that one were tested too, and some lower ones, as where its prefactor is large. Its rate adds the waiting time over any of them that lengthens the wait by a quarter or more in some method. An untested one may still be the slowest. A rate is along that one way, and counts no time in any minimum but the start. A hop's end may fall further. A single hop may be undone, so these aren't the activation energies of diffusion. Climbing-image nudged elastic bands (NEBs) ran towards the likeliest neighbouring minima. A saddle was sought at each hump, and any that converged was relaxed down both sides, until saddles, or NEBs with no hump, joined the two ends, or a few rounds had run. The lowest hops found are given, with each sort of end in turn. Rates are from harmonic transition-state theory with quantum modes and no thermal expansion, times Skodje and Truhlar's tunnelling factor for a parabolic barrier. A prefactor is one saddle's rate divided by exp(−barrier/kT), so it includes the zero-point energy, which the barrier leaves out. Every method's rate has r²SCAN's prefactor, in which any other mode within 15 cm⁻¹ of zero counts as 15. The modes are the whole cell's, at the lower cutoff. Structures and charges are r²SCAN's. A metal counts as bonded to O and to H within 2.65 and 2.45 Å for In, 2.6 and 2.35 Å for Sn and 2.5 and 2.25 Å for Zn. A bond to O is broken or made if it passes that by 0.15 Å on both sides. Coordinates are in Å from the O, the vacant site, the H or the middle of two H.", "film's_making": "The film is modelled by 6 cubic and periodic cells of 150 atoms, with no surface and no hydrogen of their own. They're fully oxidised (In at +3, Sn at +4, Zn at +2), so no cation dopes them, and they have no carriers. A learned potential cooled each from a melt, at 30 K/ps from 1,900 to 700 K, at no pressure. Its cations began mixed at random, and cells so small can't show whether they would separate. r²SCAN relaxed the cells to zero pressure, though a cube keeps a shear stress, mostly of 1 to 2 GPa, and aged them: it put a vacancy (neutral, and +2) or a proton at each O, or a hydride beside each metal atom, relaxed, undid that and relaxed again, and kept forms that were over 0.04 eV lower with no O–O or metal–metal bond. A wider search can still find lower ones. A sputtered or ALD film isn't made so, and its structure may differ.", "known_errors": "A random sample of defects was repeated, across some tens of amorphous oxides of In or Sn with various other cations. At the same structures, 55 r²SCAN barriers differed in VASP by 0.04 eV (root mean square; 5% of their mean). Against the RPA at the same structures, 227 barriers differed by 14% of their mean in r²SCAN, 8% in HSE06, 7% in DD-PBE0 and 18% in HISS (root mean squares). On average r²SCAN's were 7% lower, and HISS's 7% higher. The following tests are of the same methods in amorphous In–Ga–Zn oxides, and not in this film. At 34 sites r²SCAN's search was repeated with twice the effort and another seed. Of their 50 lowest barriers, 37 stayed within 0.05 eV. The rest moved by a median of 24%, and three several-fold, mostly as the defect began in another form. At the full cutoff and with opposite finite differences, 12 hops' r²SCAN prefactors moved by 0.08 of a decade (root mean square; 20%), but the harmonic approximation itself wasn't tested. Converged again in cells eight times as large, in r²SCAN at the lower cutoff, 61 barriers moved by 0.10 eV (root mean square; 12% of their mean), and most where the defect rearranges the film widely. Nine more had saddles whose filled level lay over r²SCAN's conduction edge or within 0.3 eV of it, and at least four of those ionised. Even with their electrons kept at the defect, the nine fell by 25% on average (17% in HSE06 at those structures), and two by over 75%. ", "lab_check": "Nothing that this method gives for defects in this film has been checked against measurements. Against six measured amorphous oxides with Sn or Mg, HSE06's gaps were on average 31% too narrow, and HISS's and DD-PBE0's 12 and 15% off (root mean squares). What follows is of the same method in oxides of In, Ga and Zn alone. We found no measurement of single hops in a film, or of H⁻'s, so only H⁺'s long-range diffusion was tested. For H⁺ in crystalline In₂O₃, HSE06's diffusivity at 450 °C was 6 times the measured one, within our bar of 30 times, but its activation energy was 44% (0.21 eV) too high, which misses our bar of 25%. In amorphous InGaZnO₄, HSE06's diffusivity (a geometric mean of eight cells) was off from four measured ones by a factor of 12 (from the logarithms' root mean square), within the bar of 30, being about 12 times too low at 100 °C and 19 times too high at 400. Its activation energy was 54% (0.44 eV) over the slope through those four, which misses the bar of 25%, and the other methods' were 46 to 68% over. The search was widened after the first comparison, in which HSE06 had a factor of 14 and 61%. The four are from one study, by way of a later paper's figure, of films rich in H whose ratio we took to be 1:1:1, and don't lie on one line: deuterium's slope up to 200 °C is 0.89 eV, and H's from 300 °C is 1.29. In crystalline ZnO, where we set no bar as measured slopes disagree, HSE06's diffusivity at 300 °C was about 85 times two measured ones, which traps may lower. Models of films' anneals and transistors' drift that were built on like calculations have missed their tests against measurements.", "cell": {"atoms": "In40 Sn10 Zn10 O90", "side_Å": 12.41, "film's_density_g/cm³": 6.72}, "site": "cell 3, site 130, an O that was chosen at random, apart from its cell's others", "charges": [{"charge": "+1", "start": {"hydrogen_is": "a hydroxyl", "hydrogen": [{"nearest_O_Å": 0.973, "next_O_Å": 1.91, "between_those_O_Å": 2.87, "nearest_O's_metals": "Zn at 2.08 Å (6 O), In at 2.16 Å (6 O), In at 2.36 Å (5 O)", "Bader_charge_e": 0.59}]}, "search": "15 relaxations at neighbouring places, 44 NEBs and 40 saddles", "hops": [{"hop": "the proton moves to another O", "saddles_on_the_way": 2, "at_the_highest": "H turns on its O", "H_moves_Å": [3.22], "film's_change": {"furthest_move": "O by 0.80 Å", "move_over_0.5_Å": "2 O", "bonds_broken": "2 In–O", "bonds_made": "3 In–O and 1 Zn–O"}, "saddle": {"its_unstable_mode_moves_most": "H", "hydrogen": [{"nearest_O_Å": 1.005, "next_O_Å": 1.68, "between_those_O_Å": 2.63, "nearest_O's_metals": "Sn at 2.08 Å (6 O), In at 2.19 Å (4 O)", "Bader_charge_e": 0.59}], "atoms_within_3.5_Å_of_the_moving_H_xyz": "H 0.00 0.00 0.00; O 0.39 0.76 -0.53; O -1.16 -1.11 0.49; Sn -0.77 2.07 0.60; In 0.09 -0.60 -2.23; O -0.61 0.86 2.32; In 0.49 -2.47 0.40; O 1.45 -1.77 -1.24; O -2.10 1.37 -0.91; O 2.74 0.61 1.07; O 0.75 -1.69 2.39; In 1.51 0.30 2.67; Zn -2.44 -1.92 -0.75; In -1.38 -1.26 2.60; O 0.90 2.97 1.29; O -1.76 -1.45 -2.53", "imaginary_wavenumber_cm⁻¹": 163}, "end": {"hydrogen_is": "a hydroxyl", "hydrogen": [{"nearest_O_Å": 0.999, "next_O_Å": 1.72, "between_those_O_Å": 2.63, "nearest_O's_metals": "Sn at 2.11 Å (6 O), In at 2.15 Å (4 O)", "Bader_charge_e": 0.62}]}, "end_over_the_start_eV": {"r²SCAN": -0.18, "HSE06": -0.09, "DD-PBE0": -0.09, "HISS": 0.05, "HSE06, relaxed": -0.11}, "barrier_eV": {"r²SCAN": 0.57, "HSE06": 0.61, "DD-PBE0": 0.61, "HISS": 0.72, "HSE06, relaxed": 0.58}, "barrier's_range_across_methods": {"eV": 0.15, "percent_of_their_mean": 24}, "zero-point_change_eV": -0.04, "rates": {"100 °C": {"prefactor_THz": 76.0, "log10_of_the_rate_per_second": {"r²SCAN": 6.1, "HSE06": 5.7, "DD-PBE0": 5.7, "HISS": 4.2, "HSE06, relaxed": 6.0}, "range_in_decades": 2.0, "H's_rate_over_D's": 1.2}, "250 °C": {"prefactor_THz": 65.0, "log10_of_the_rate_per_second": {"r²SCAN": 8.3, "HSE06": 8.0, "DD-PBE0": 8.0, "HISS": 6.9, "HSE06, relaxed": 8.2}, "range_in_decades": 1.4, "H's_rate_over_D's": 1.2}, "400 °C": {"prefactor_THz": 59.0, "log10_of_the_rate_per_second": {"r²SCAN": 9.5, "HSE06": 9.2, "DD-PBE0": 9.2, "HISS": 8.4, "HSE06, relaxed": 9.4}, "range_in_decades": 1.1, "H's_rate_over_D's": 1.2}}}, {"hop": "the proton moves to another O", "saddles_on_the_way": 1, "H_moves_Å": [1.72], "film's_change": {"furthest_move": "O by 0.52 Å", "move_over_0.5_Å": "1 O", "bonds_broken": "1 In–O", "bonds_made": "1 In–O and 1 Zn–O"}, "saddle": {"its_unstable_mode_moves_most": "H", "hydrogen": [{"nearest_O_Å": 0.99, "next_O_Å": 1.91, "between_those_O_Å": 2.76, "nearest_O's_metals": "Sn at 2.12 Å (6 O), Sn at 2.19 Å (6 O), Sn at 2.48 Å (6 O)", "Bader_charge_e": 0.63}], "atoms_within_3.5_Å_of_the_moving_H_xyz": "H 0.00 0.00 0.00; O -0.21 0.97 -0.04; O 0.52 -1.40 1.19; O 0.32 -1.26 -1.58; Zn -0.48 -2.37 -0.19; Sn 1.31 1.78 1.31; Sn -2.29 1.11 -0.46; In 2.19 -0.51 -1.43; O -2.42 -0.83 -0.92; O 2.55 1.02 -0.08; Sn -0.03 2.53 -1.95; O -1.57 1.25 -2.52; In -1.32 -0.98 -2.81; O 1.40 0.55 2.97; O -2.84 1.06 1.44", "imaginary_wavenumber_cm⁻¹": 217}, "end": {"hydrogen_is": "a hydroxyl", "hydrogen": [{"nearest_O_Å": 1.025, "next_O_Å": 1.49, "between_those_O_Å": 2.5, "nearest_O's_metals": "Zn at 2.04 Å (4 O), In at 2.12 Å (4 O), In at 2.20 Å (6 O)", "Bader_charge_e": 0.63}]}, "end_over_the_start_eV": {"r²SCAN": 0.33, "HSE06": 0.25, "DD-PBE0": 0.26, "HISS": 0.25}, "barrier_eV": {"r²SCAN": 0.6, "HSE06": 0.56, "DD-PBE0": 0.56, "HISS": 0.52, "HSE06, relaxed": 0.56}, "barrier's_range_across_methods": {"eV": 0.08, "percent_of_their_mean": 15}, "zero-point_change_eV": 0.0, "rates": {"100 °C": {"prefactor_THz": 3.7, "log10_of_the_rate_per_second": {"r²SCAN": 4.4, "HSE06": 5.1, "DD-PBE0": 5.0, "HISS": 5.6, "HSE06, relaxed": 5.0}, "range_in_decades": 1.1, "H's_rate_over_D's": 1.3}, "250 °C": {"prefactor_THz": 3.7, "log10_of_the_rate_per_second": {"r²SCAN": 6.8, "HSE06": 7.2, "DD-PBE0": 7.2, "HISS": 7.6, "HSE06, relaxed": 7.2}, "range_in_decades": 0.8, "H's_rate_over_D's": 1.2}, "400 °C": {"prefactor_THz": 3.7, "log10_of_the_rate_per_second": {"r²SCAN": 8.1, "HSE06": 8.4, "DD-PBE0": 8.4, "HISS": 8.7, "HSE06, relaxed": 8.4}, "range_in_decades": 0.6, "H's_rate_over_D's": 1.2}}, "notes": ["At the end, relaxing in HSE06 led to another structure, with a move of 0.7 Å, so that has no value."]}, {"hop": "the proton moves to another O", "saddles_on_the_way": 4, "H_moves_Å": [2.52], "film's_change": {"furthest_move": "O by 1.38 Å", "move_over_0.5_Å": "5 O and 1 In", "bonds_broken": "5 In–O", "bonds_made": "6 In–O"}, "saddle": {"its_unstable_mode_moves_most": "H", "hydrogen": [{"nearest_O_Å": 1.028, "next_O_Å": 1.54, "between_those_O_Å": 2.54, "nearest_O's_metals": "In at 2.15 Å (5 O), In at 2.17 Å (5 O), Zn at 2.24 Å (6 O), In at 2.60 Å (6 O)", "Bader_charge_e": 0.61}], "atoms_within_3.5_Å_of_the_moving_H_xyz": "H 0.00 0.00 0.00; O -0.83 -0.60 -0.11; O 1.40 0.61 -0.22; Zn 0.43 -0.19 -1.91; In -0.86 -1.62 1.78; In 1.62 0.60 1.91; O -0.46 0.29 2.63; O 1.61 -1.96 -1.00; In -2.56 0.24 -1.10; O -1.15 1.27 -2.26; O 1.30 -1.66 2.10; In 3.20 -0.57 -0.39; In -0.83 -2.98 -1.15; O -0.70 -1.65 -2.78; O -1.60 3.06 0.19", "imaginary_wavenumber_cm⁻¹": 89}, "end": {"hydrogen_is": "a hydroxyl", "hydrogen": [{"nearest_O_Å": 0.971, "next_O_Å": 2.41, "between_those_O_Å": 3.29, "nearest_O's_metals": "Zn at 2.13 Å (6 O), In at 2.21 Å (5 O), In at 2.22 Å (6 O)", "Bader_charge_e": 0.58}]}, "end_over_the_start_eV": {"r²SCAN": 0.58, "HSE06": 0.79, "DD-PBE0": 0.78, "HISS": 1.06}, "barrier_eV": {"r²SCAN": 0.94, "HSE06": 1.07, "DD-PBE0": 1.06, "HISS": 1.28, "HSE06, relaxed": 1.06}, "barrier's_range_across_methods": {"eV": 0.35, "percent_of_their_mean": 32}, "zero-point_change_eV": -0.08, "rates": {"100 °C": {"prefactor_THz": 1800.0, "log10_of_the_rate_per_second": {"r²SCAN": 2.6, "HSE06": 0.9, "DD-PBE0": 0.9, "HISS": -2.1, "HSE06, relaxed": 0.9}, "range_in_decades": 4.7, "H's_rate_over_D's": 1.4}, "250 °C": {"prefactor_THz": 1200.0, "log10_of_the_rate_per_second": {"r²SCAN": 6.0, "HSE06": 4.8, "DD-PBE0": 4.8, "HISS": 2.7, "HSE06, relaxed": 4.8}, "range_in_decades": 3.3, "H's_rate_over_D's": 1.3}, "400 °C": {"prefactor_THz": 910.0, "log10_of_the_rate_per_second": {"r²SCAN": 7.9, "HSE06": 7.0, "DD-PBE0": 7.0, "HISS": 5.3, "HSE06, relaxed": 7.0}, "range_in_decades": 2.6, "H's_rate_over_D's": 1.2}}, "notes": ["At the end, relaxing in HSE06 led to another structure, with a move of 0.6 Å, so that has no value."]}]}, {"charge": "−1", "start": {"hydrogen_is": "H on metal", "hydrogen": [{"nearest_O_Å": 2.486, "its_metals": "In at 1.82 Å (5 O), In at 1.91 Å (4 O)", "Bader_charge_e": -0.42}]}, "search": "40 relaxations at neighbouring places, 13 NEBs and 14 saddles", "ionising": "It can give electrons to the conduction band, as it becomes a hydroxyl. In r²SCAN the lowest such way found has its top 0.54 eV over the start. That is only an upper bound, and has no rate, since the band lies well over its true edge at this k-point. That way is lower than any hop that was found at this charge, so in r²SCAN it would probably ionise first.", "hops": [{"hop": "from H on metal to a hydroxyl", "saddles_on_the_way": 1, "H_moves_Å": [1.41], "film's_change": {"furthest_move": "In by 0.94 Å", "move_over_0.5_Å": "1 In and 1 O", "bonds_broken": "3 In–O", "bonds_made": "2 In–O and 1 Zn–O"}, "saddle": {"its_unstable_mode_moves_most": "H", "hydrogen": [{"nearest_O_Å": 1.421, "next_O_Å": 2.53, "between_those_O_Å": 3.0, "nearest_O's_metals": "Sn at 2.08 Å (6 O), In at 2.12 Å (5 O), In at 2.46 Å (5 O)", "its_metals": "In at 1.94 Å (5 O), In at 2.13 Å (4 O)", "Bader_charge_e": -0.06}], "atoms_within_3.5_Å_of_the_moving_H_xyz": "H 0.00 0.00 0.00; O 0.68 0.51 -1.14; In 0.40 -1.84 -0.47; In -0.22 -0.01 2.12; O 1.37 1.34 1.66; In 2.39 1.45 -0.30; Sn -0.63 1.47 -2.43; O 2.35 -1.79 0.53; O -2.27 0.40 -1.97; O -0.82 2.93 -0.96; O -3.01 0.80 0.73; O -1.59 -1.53 2.35; O -0.45 -1.94 -2.69; O -1.39 -3.11 -0.35; In -2.07 2.67 0.78", "imaginary_wavenumber_cm⁻¹": 1340}, "end": {"hydrogen_is": "a hydroxyl", "hydrogen": [{"nearest_O_Å": 0.982, "next_O_Å": 2.54, "between_those_O_Å": 2.91, "nearest_O's_metals": "Sn at 2.10 Å (6 O), In at 2.14 Å (5 O)", "Bader_charge_e": 0.51}], "trapped_electrons": {"of_the_highest_filled_level": "In with 3 O has 20% (and gains 0.76 e)"}}, "end_over_the_start_eV": {"r²SCAN": 0.06, "HSE06": 0.08, "DD-PBE0": 0.1, "HISS": 0.41, "HSE06, relaxed": 0.06}, "barrier_eV": {"r²SCAN": 1.02, "HSE06": 1.12, "DD-PBE0": 1.13, "HISS": 1.44, "HSE06, relaxed": 1.12}, "barrier's_range_across_methods": {"eV": 0.42, "percent_of_their_mean": 36}, "zero-point_change_eV": -0.11, "rates": {"100 °C": {"prefactor_THz": 4400.0, "log10_of_the_rate_per_second": {"HSE06": 0.6, "DD-PBE0": 0.4, "HISS": -3.8, "HSE06, relaxed": 0.6}, "range_in_decades": 4.4, "H's_rate_over_D's": 4.8}, "250 °C": {"prefactor_THz": 1100.0, "log10_of_the_rate_per_second": {"HSE06": 4.3, "DD-PBE0": 4.1, "HISS": 1.1, "HSE06, relaxed": 4.3}, "range_in_decades": 3.1, "H's_rate_over_D's": 2.4}, "400 °C": {"prefactor_THz": 630.0, "log10_of_the_rate_per_second": {"HSE06": 6.4, "DD-PBE0": 6.3, "HISS": 4.0, "HSE06, relaxed": 6.4}, "range_in_decades": 2.4, "H's_rate_over_D's": 1.9}}, "notes": ["At the saddle, in r²SCAN, the highest filled level lies over the conduction edge or within 0.3 eV of it, so in a larger cell the band may take its electrons.", "At the end, in r²SCAN and HSE06, the highest filled level lies over the conduction edge or within 0.3 eV of it, so in a larger cell the band may take its electrons."]}, {"hop": "H moves among the metals", "saddles_on_the_way": 1, "H_moves_Å": [3.13], "film's_change": {"furthest_move": "O by 1.70 Å", "move_over_0.5_Å": "1 O", "bonds_broken": "1 In–O", "bonds_made": "2 In–O"}, "saddle": {"its_unstable_mode_moves_most": "H", "hydrogen": [{"nearest_O_Å": 2.058, "its_metals": "In at 1.78 Å (5 O), In at 2.25 Å (5 O), In at 2.43 Å (6 O)", "Bader_charge_e": -0.36}], "atoms_within_3.5_Å_of_the_moving_H_xyz": "H 0.00 0.00 0.00; In -1.43 -0.64 -0.85; O 0.66 -1.63 1.07; In 0.38 2.20 -0.30; O -1.30 1.47 -1.33; In 2.10 -0.29 -1.19; O 2.00 1.25 0.74; O 0.41 -0.48 -2.70; O -0.62 2.17 1.64; Zn 1.37 0.67 2.51; O -0.71 -2.72 -1.30; O 1.85 1.75 -1.90; O 1.98 -2.56 -0.87", "imaginary_wavenumber_cm⁻¹": 199}, "end": {"hydrogen_is": "H on metal", "hydrogen": [{"nearest_O_Å": 2.186, "its_metals": "In at 1.76 Å (5 O), In at 2.35 Å (5 O)", "Bader_charge_e": -0.4}]}, "end_over_the_start_eV": {"r²SCAN": 0.2, "HSE06": 0.1, "DD-PBE0": 0.11, "HISS": 0.05, "HSE06, relaxed": 0.12}, "barrier_eV": {"r²SCAN": 1.05, "HSE06": 1.01, "DD-PBE0": 1.02, "HISS": 1.09, "HSE06, relaxed": 1.02}, "barrier's_range_across_methods": {"eV": 0.08, "percent_of_their_mean": 8}, "zero-point_change_eV": -0.01, "rates": {"100 °C": {"prefactor_THz": 4.9, "log10_of_the_rate_per_second": {"r²SCAN": -1.5, "HSE06": -1.0, "DD-PBE0": -1.1, "HISS": -2.1, "HSE06, relaxed": -1.1}, "range_in_decades": 1.1, "H's_rate_over_D's": 1.4}, "250 °C": {"prefactor_THz": 4.5, "log10_of_the_rate_per_second": {"r²SCAN": 2.6, "HSE06": 2.9, "DD-PBE0": 2.9, "HISS": 2.1, "HSE06, relaxed": 2.8}, "range_in_decades": 0.8, "H's_rate_over_D's": 1.3}, "400 °C": {"prefactor_THz": 4.3, "log10_of_the_rate_per_second": {"r²SCAN": 4.8, "HSE06": 5.1, "DD-PBE0": 5.0, "HISS": 4.5, "HSE06, relaxed": 5.0}, "range_in_decades": 0.6, "H's_rate_over_D's": 1.2}}}]}], "note_on_the_runs": "A run of rough relaxations has up to four, with the time of all and the steps of the longest.", "run_times": ["rough r²SCAN relaxations of a search, in our DFT code, 15 runs (151 atoms): 157 to 1,866 s each on 4 vCPUs (AMD EPYC, Intel Xeon).", "rough r²SCAN bands, with their saddles and descents, in our DFT code, 57 runs (151 atoms): 187 to 7,946 s each on 4 vCPUs (AMD EPYC, Intel Xeon).", "r²SCAN saddle search and single point, in our DFT code, 6 runs (151 atoms): 269 to 658 s each on 8 vCPUs (Intel Xeon).", "single points in HSE06, DD-PBE0, HISS, with the search for lower states, in our DFT code, 10 runs (151 atoms): 36 to 168 s each on one H100.", "HSE06 saddle search and single point, in our DFT code, 5 runs (151 atoms): 27 to 38 s each on one H100.", "r²SCAN relaxation and single point, in our DFT code, 5 runs (151 atoms): 161 to 490 s each on 8 vCPUs (AMD EPYC, Intel Xeon).", "HSE06 relaxation and single point, in our DFT code, 5 runs (151 atoms): 22 to 37 s each on one H100.", "the whole cell's rough r²SCAN force constants, by finite differences, in our DFT code, 7 runs (151 atoms): 139 to 158 s each on one H100."]}